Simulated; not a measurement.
{"formula": "Sr2MgMoO6", "space_group": "I4/m", "property": "point defect", "of": {"defect": "F on O's site", "site": ["O", "8h", 0.2239, 0.2946, 0]}, "method": {"name": "HSE06 supercell at one k-point, with the atoms held where r²SCAN left them after a search in PBEsol, and corrected for its size", "program": "VASP 6.6.1, with our DFT code for the band gap and the permittivities, and pydefect 0.10.1 for the correction", "known_error": "Twenty donors' levels were 0.13 eV from measured ones on average, but the eight deeper than 0.1 eV were 0.3 off and the worst 1.2."}, "notes": ["Charges from +1 to −1 were calculated, in a supercell of 60 atoms whose images lie 9.6 Å apart. There, at one mean-value k-point, away from Γ, VASP relaxed eleven defect structures with PBEsol, and then, with r²SCAN, the best at each charge that the defect held. A relaxation stops, often at its first step in the second functional, once it is predicted to gain under 4 meV more in the first or 8 meV in the second, and that gain is counted. One that runs out of steps may have up to 50 meV left. The size correction (after Kumagai and Oba) uses a static permittivity of 21 to 25 by axis. Of two sites it is on the one that is lowest at a charge of +1, by 0.03 eV in PBEsol. Its other charges were started only there, and on another site its levels may differ.", "Only the nearest neighbours are listed, so longer bonds may be left out.", "In such a compound of Mo, HSE06's gap may be too wide as well as too narrow, and the levels' depths err with it.", "The remaining notes are on the crystal's structure and ground state.", "A measured crystal that otherwise matches it is reported with a distortion to a lower symmetry, which the calculated one lacks.", "The gap in r²SCAN is typically 20 to 30% too narrow, by our tests."], "caution": "Some of these results are doubtful; see the notes after them.", "values": {"host_band_gap_eV": 3.54, "stable_charges": [1, 0], "further_charges_may_be_stable": true, "transition_levels": [{"charges": "+1/0", "above_valence_band_eV": null, "below_conduction_band_eV": null}]}, "structure": {"cell": {"a": 5.559, "c": 7.96}, "sites": [["Sr", "4d", 0, 0.5, 0.25], ["Mg", "2a", 0, 0, 0], ["Mo", "2b", 0, 0, 0.5], ["O", "4e", 0, 0, 0.259], ["O", "8h", 0.2239, 0.2946, 0]], "relaxed_in": "r²SCAN", "starting_structure": "a calculated one from the Materials Project"}, "ground_state": {"method": "r²SCAN", "program": "our DFT code", "energy_above_hull_meV_per_atom": 0, "magnetic_order": "none"}, "notes_on_the_results": {"notes": ["VASP then ran HSE06 on two of the defect's structures and on the perfect cell, with the atoms held. Those are the states that were stable in r²SCAN or might become so, and the hybrid hasn't tested any other charge. The valence-band top is the perfect cell's highest level, moved by r²SCAN's step from its k-point to the true top, and the gap of 3.5 eV is HSE06's by our DFT code.", "As the Fermi level rises through the gap, the defect's charge goes from +1 to 0. (+1/0) isn't settled: at a charge of 0, the study in r²SCAN, with self-interaction taken out, traps its electron, and the hybrid binds it less than that study does, and by under 0.6 eV if at all, on a structure from that study. It isn't known whether the defect can turn negative.", "Counting from the valence-band top, the study from r²SCAN's energies, in the same gap, has (+1/0) at 2.88 eV. That study's energy at a charge of 0 isn't plain r²SCAN's, whose self-interaction tends to spread a carrier. The trapped electron's energy is taken from its orbital, as calculated in the same structure without that carrier.", "At a charge of +1, it has 1 Mg at 2.00 Å, 1 Mo at 2.23 Å and 2 Sr at 2.62 Å, where O had 1 Mo at 1.91 Å, 1 Mg at 2.06 Å and 2 Sr at 2.61 Å.", "With self-interaction taken out, the study in r²SCAN traps an electron 0.66 eV from the conduction-band bottom, at a charge of 0. Methods can differ by half an eV or more on such a carrier, even on one structure.", "At a charge of −1 the extra electrons spread widely from each of the search's usual starting structures that settled in PBEsol, whose conduction band lies too low. So four distorted starting structures were relaxed again at a k-point where that band lies 0.07 eV higher. None gave a settled structure with those electrons localised in the gap. A DX centre isn't ruled out.", "These further numbers aren't settled. A state at a charge of 0 isn't counted, since a carrier is bound less than in r²SCAN with its self-interaction taken out. If it is counted, then by HSE06's own states, at +1 and 0, (+1/0) lies 0.25 eV below the conduction-band bottom.", "No starting structure put a second electron into the first one's distortion, so a state with two may lie lower than any here, which would deepen its level or add one."]}, "run_times": {"this_property": ["Our DFT code, r²SCAN single point (10 atoms, 4×4×4 k-mesh): 7 s on 4 vCPUs (AMD EPYC).", "Our DFT code, HSE06 single point with band energies (10 atoms, 4×4×4 k-mesh, bands at 3 k-points): 27 s on 16 vCPUs (AMD EPYC).", "Our DFT code, r²SCAN single point with band energies (10 atoms, 6×6×6 k-mesh, bands at 4 k-points): 8 s on 4 vCPUs (AMD EPYC).", "Our DFT code, r²SCAN DFPT Γ-point phonons, permittivity and Born charges with their ground state (10 atoms, 5×5×5 k-mesh, further k-points of its own for the field's response): 13 s on 16 vCPUs (AMD EPYC).", "pydefect, finite-size charge corrections, 14 runs: 2 to 4 s each on 4 vCPUs, summing to 37 s.", "Its runs, timed or not, include those on the perfect crystal, and the semilocal search for the defect's structures."]}}